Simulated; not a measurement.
{"formula": "Y2Cu3Zn2", "space_group": "C2/m", "property": "electric field gradients and quadrupole couplings", "method": {"name": "r²SCAN", "program": "dft", "known_error": "In our tests on 74 crystals, 83 quadrupole couplings of various elements lay typically 10% from the measured ones, and within 25% four times in five, though small ones can be far off."}, "notes": ["The gradients are for atoms at rest. Vzz is the tensor's principal value of largest size. A coupling is the size of eQVzz/h, for the isotope's tabulated quadrupole moment Q (Stone, IAEA, INDC(NDS)-0833, 2021). A site's number counts its element's sites in the structure's order."], "caution": "Some of these results are doubtful; see the notes after them.", "structure": {"cell": {"a": 9.973, "b": 4.094, "c": 6.468, "beta": 111.34}, "sites": [["Y", "4i", 0.3603, 0, 0.2376], ["Cu", "2a", 0, 0, 0], ["Cu", "4i", 0.1046, 0, 0.4207], ["Zn", "4i", 0.3491, 0, 0.7626]], "relaxed_in": "r²SCAN", "starting_structure": "a calculated one from the Alexandria database"}, "values": {"sites": {"Y": {"Vzz_1e21_V_per_m2": -2.47, "asymmetry": 0.13}, "Cu1": {"Vzz_1e21_V_per_m2": -4.46, "asymmetry": 0.81, "Vzz_axis": "at 19° to its shortest bond (to Cu)", "isotope": "63Cu", "quadrupole_coupling_size_MHz": 23.7, "highest_NQR_line_MHz": 13.1}, "Cu2": {"Vzz_1e21_V_per_m2": -2.52, "asymmetry": 0.3, "Vzz_axis": "at 56° to its shortest bond (to Zn)", "isotope": "63Cu", "quadrupole_coupling_size_MHz": 13.4, "highest_NQR_line_MHz": 6.8}, "Zn": {"Vzz_1e21_V_per_m2": 1.95, "asymmetry": 0.02, "isotope": "67Zn", "quadrupole_coupling_size_MHz": 5.74, "highest_NQR_line_MHz": 1.72}}}, "ground_state": {"method": "r²SCAN", "program": "dft", "energy_above_hull_meV_per_atom": 60, "magnetic_order": "none"}, "notes_on_the_results": {"notes": ["By Löwdin's projections, Cu1's d orbitals hold 9.77 electrons, and dxy + dx²−y² − (dxz + dyz)/2 − dz² is +0.01, with z along the axis of Vzz; Cu2's d orbitals hold 9.75 electrons, and dxy + dx²−y² − (dxz + dyz)/2 − dz² is 0.00, with z along the axis of Vzz. These counts move charge from anions to cations, so they compare only between sites with like neighbours, and to about 0.03 electron. A positive imbalance makes Vzz more positive, but uneven p orbitals, which aren't counted, often outweigh it.", "At Y and Zn, a coarser mesh of k-points may change the gradient by up to a quarter, or by 0.04 × 10²¹ V/m² where it is small.", "Where the asymmetry is near 1, Vzz's sign and axis say little."]}, "run_times": {"this_property": ["r²SCAN single point with electric field gradients, 2 runs (7 atoms): 24 s (1,470 k-points) and 45 s (3,159 k-points) on 16 vCPUs (AMD EPYC).", "r²SCAN single point (7 atoms, 784 k-points): 17 s on 16 vCPUs (AMD EPYC).", "Together these used 23 vCPU-minutes."]}}